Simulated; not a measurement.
{"material": "amorphous SiO₂/largely crystalline HfO₂ with an oxide layer of 75% Zr and 25% Ta", "family": "dipole layers between amorphous silica and largely crystalline hafnia", "design": {"dopant": "Zr", "codopant": "Ta", "share": 25}, "added_cations_1e14_per_cm2": {"Ta": 1.81, "Zr": 5.44}, "method": "Learned potentials made this structure. NEP89 quenched the two films, and PET-MAD relaxed them, and then, with every mass set to 25 u, melted the middle of the stack at 5000 K, held it at 3200 K for 4.5 ps, cooled it to 1400 K in 9 ps and then to 100 K, and relaxed it. r²SCAN at 500 eV (PAW, Γ point, dipole correction) then relaxed it for up to 12 steps, towards 0.12 eV/Å. Atoms tagged 0 stayed where the potentials put them, and those tagged 2 moved as one body. The undoped stacks' and crystalline oxides' values were calculated beforehand in the DFT code, with the same PAW files. A threshold shift is the vacuum step of a blank, which is the same stack with a layer of HfO₂, less this stack's.", "check_against_measurements": "This method missed its check: for six elements, differences between mean shifts were 0.32 V off, where 0.25 was allowed and predicting no change gives 0.44. That supports a large change's direction, and not its size. The other quantities are unchecked. No measured shift was compared for Zr.", "limits": "There is no silicon channel, gate metal or fixed charge, and the layer was put at the interface by hand. The potentials have no explicit long-range electrostatics. PET-MAD's energies favour large dipoles more than r²SCAN's do, so it probably exaggerates differences between layers. The slab's free faces can set its gap. The melt's height is fixed by an assumed volume for each oxide, which the added thickness mostly repeats.", "note": "This is one small glass. Its step scatters from glass to glass by 0.6 to 1.2 V, depending on the layer, so only the mean of many is a prediction. A state's shares are as the DFT code divides it among the atoms, and another division would give other shares.", "zero_of_the_shifts": "The blank only adds HfO₂ to HfO₂, which should shift nothing, yet its vacuum step lies 0.26 ± 0.05 V from that of the stack with no layer, for an unknown cause. So the zero of these shifts is unsure by about that much, and those from the blank were mostly more negative than the measured ones. This layer's mean shift is negative from the blank and positive from the stack with no layer, so the calculation doesn't show which way it moves a threshold.", "threshold_shift_of_all_cells_V": {"mean": -0.126, "standard_error": 0.059, "cells": 127, "mean_from_the_stack_with_no_layer": 0.139}, "r2SCAN": {"vacuum_step_hafnia_less_silica_eV": -1.428, "slab_gap_eV": 3.55, "highest_filled_state_shares": {"Si": 0.0, "O": 0.95, "Hf": 0.05, "Ta": 0.0, "Zr": 0.0}, "lowest_empty_state_shares": {"Si": 0.0, "O": 0.34, "Hf": 0.05, "Ta": 0.28, "Zr": 0.34}, "threshold_shift_V": -0.973, "largest_force_left_eV_per_angstrom": 0.105, "dopants": {"Ta": {"effective_coordination_number": 4.7, "oxygen_bond_angstrom": 1.919, "share_of_its_oxygens_on_Si": 0.3, "share_of_its_oxygens_on_Hf": 0.5}, "Zr": {"effective_coordination_number": 4.96, "oxygen_bond_angstrom": 2.056, "share_of_its_oxygens_on_Si": 0.33, "share_of_its_oxygens_on_Hf": 0.48}}, "Si_O_Si_bridges": 39, "oxygens_on_one_Si": 18, "O_O_bonds": 0}, "structure_from_the_learned_potentials": {"cell_angstrom": [10.5, 10.5, 29.0], "elements": "Si O O O O O Si Si Si O O Si O O O O Si O Si O O Si Si O O O Si O O Si O O Si Si O Si O Si O O Si Si Si O O O O O Si O O O O O O O O O Si O O O Si O Si O Si O O O Si O Hf Hf Hf O O O O O O O O O O O O Hf Hf Hf O O Hf Hf Hf O Hf Hf O Hf Hf O O O O O Hf O O O Hf Hf O Hf O O O Hf O Hf O O O O O O O O Hf O O O O O O Hf Hf Hf O Hf O O O O Ta Zr O O O Zr O O Zr O O O O Ta Zr O Zr O O Zr O O O O O", "tags": "1110001011101001010110000001010001111000110010010101001010110110100101012222112221122111111211222121212111221111211122122111122222122121222111221111111111111111111111111", "positions_angstrom": [[9.712, 6.032, 10.728], [9.038, 5.032, 9.647], [3.858, 2.314, 10.739], [1.648, 9.165, 5.449], [3.771, 7.743, 5.071], [7.476, 1.032, 5.712], [10.045, 3.141, 15.614], [8.667, 5.42, 8.125], [5.926, 5.328, 11.802], [9.178, 2.253, 11.713], [4.906, 5.829, 12.994], [5.131, 8.196, 5.858], [6.981, 9.183, 9.828], [7.151, 5.95, 8.005], [3.136, 3.356, 7.014], [4.922, 8.977, 12.51], [9.757, 3.975, 6.103], [9.564, 5.302, 12.208], [4.71, 3.02, 6.986], [5.572, 4.209, 10.648], [2.015, 4.445, 9.105], [0.182, 9.459, 6.065], [2.316, 7.725, 5.767], [6.136, 0.165, 7.734], [9.752, 8.157, 5.728], [8.655, 4.036, 7.291], [6.038, 0.501, 6.174], [2.704, 5.15, 11.593], [9.465, 2.635, 5.297], [2.218, 5.698, 10.17], [4.958, 1.707, 6.048], [1.26, 6.576, 5.348], [10.224, 6.617, 5.912], [2.881, 2.071, 11.976], [1.332, 5.684, 14.049], [5.276, 2.703, 10.098], [7.593, 8.737, 12.371], [5.891, 5.716, 7.016], [1.317, 1.88, 8.316], [0.708, 3.971, 6.82], [6.023, 10.439, 9.377], [3.236, 8.788, 15.652], [0.189, 0.71, 8.474], [9.818, 6.382, 7.484], [6.467, 6.724, 11.124], [0.458, 9.828, 7.641], [9.933, 0.17, 5.349], [6.282, 1.373, 10.197], [9.016, 1.282, 6.065], [1.343, 2.263, 11.48], [6.062, 6.858, 5.842], [10.406, 0.512, 10.043], [9.345, 1.273, 7.686], [4.539, 5.926, 7.908], [3.231, 6.928, 9.676], [2.402, 7.455, 7.377], [8.902, 7.436, 10.514], [9.585, 5.311, 5.174], [10.49, 1.378, 11.422], [7.345, 9.43, 14.959], [4.741, 8.423, 7.429], [2.536, 8.798, 11.367], [7.463, 8.05, 10.926], [5.104, 2.772, 8.53], [3.939, 9.676, 11.477], [5.697, 9.625, 5.352], [1.774, 3.389, 7.885], [0.74, 6.354, 10.365], [5.662, 4.224, 6.416], [7.015, 4.435, 12.6], [3.788, 7.325, 8.184], [4.532, 9.991, 9.995], [4.434, 4.502, 23.489], [7.934, 9.755, 23.507], [6.184, 1.838, 22.392], [7.934, 0.723, 22.115], [2.689, 9.809, 19.744], [3.344, 7.176, 15.672], [6.186, 8.46, 23.877], [4.435, 3.249, 21.904], [7.938, 8.504, 21.922], [9.149, 6.281, 17.558], [0.8, 7.519, 18.109], [6.182, 5.65, 23.922], [6.181, 0.404, 23.928], [2.683, 9.621, 16.915], [6.164, 2.013, 20.355], [4.38, 8.402, 19.732], [4.676, 5.964, 16.704], [2.556, 3.482, 17.161], [6.113, 7.451, 20.275], [4.434, 0.722, 22.107], [3.094, 4.944, 13.565], [0.06, 5.71, 18.902], [4.434, 9.757, 23.504], [0.934, 0.723, 22.108], [0.934, 4.504, 23.495], [7.504, 6.262, 19.452], [4.436, 8.502, 21.921], [7.806, 3.063, 19.792], [7.932, 4.502, 23.493], [7.175, 2.243, 14.547], [2.684, 0.406, 23.925], [4.084, 1.978, 16.839], [6.84, 0.706, 16.72], [6.496, 3.07, 18.168], [2.686, 7.092, 22.402], [9.68, 3.21, 23.868], [9.41, 1.834, 19.865], [4.754, 9.368, 15.351], [4.837, 3.478, 19.748], [1.105, 8.562, 19.887], [9.687, 8.463, 23.878], [6.074, 9.146, 16.92], [8.967, 4.7, 19.574], [4.701, 7.684, 17.9], [7.935, 5.978, 22.109], [9.683, 1.841, 22.396], [4.092, 4.61, 18.197], [9.686, 7.094, 22.403], [2.686, 5.651, 23.922], [3.39, 2.145, 19.551], [10.306, 9.734, 18.869], [9.857, 7.151, 20.244], [1.532, 1.595, 17.778], [2.685, 3.211, 23.86], [0.929, 3.25, 21.911], [9.685, 0.406, 23.929], [2.684, 1.84, 22.391], [7.934, 3.251, 21.907], [6.447, 4.73, 20.21], [9.684, 5.651, 23.923], [0.936, 5.975, 22.108], [6.194, 4.542, 15.764], [0.934, 8.501, 21.921], [10.204, 1.128, 18.16], [0.934, 9.757, 23.503], [6.185, 7.093, 22.401], [6.183, 3.208, 23.862], [3.32, 0.559, 18.234], [7.922, 6.661, 14.162], [9.218, 4.49, 15.018], [4.435, 5.976, 22.104], [2.684, 8.463, 23.875], [1.385, 9.295, 12.758], [10.081, 6.466, 13.897], [0.204, 0.239, 12.584], [9.241, 2.484, 16.894], [9.975, 7.761, 15.566], [8.25, 0.648, 15.283], [6.116, 7.252, 15.763], [6.586, 5.912, 17.812], [5.944, 2.588, 16.346], [9.747, 2.061, 14.427], [1.061, 3.459, 15.832], [7.879, 8.482, 17.717], [2.219, 9.164, 14.392], [9.729, 8.422, 17.264], [7.68, 5.872, 16.009], [1.376, 4.405, 18.458], [8.488, 3.399, 13.168], [0.144, 7.976, 12.727], [2.693, 7.268, 20.223], [6.308, 8.138, 13.776], [3.19, 2.97, 13.263], [5.093, 10.036, 18.56], [3.135, 0.447, 12.266], [9.69, 10.308, 16.552], [3.508, 4.554, 15.666]]}, "structure_after_r2SCAN": {"cell_angstrom": [10.5, 10.5, 29.0], "elements": "Si O O O O O Si Si Si O O Si O O O O Si O Si O O Si Si O O O Si O O Si O O Si Si O Si O Si O O Si Si Si O O O O O Si O O O O O O O O O Si O O O Si O Si O Si O O O Si O Hf Hf Hf O O O O O O O O O O O O Hf Hf Hf O O Hf Hf Hf O Hf Hf O Hf Hf O O O O O Hf O O O Hf Hf O Hf O O O Hf O Hf O O O O O O O O Hf O O O O O O Hf Hf Hf O Hf O O O O Ta Zr O O O Zr O O Zr O O O O Ta Zr O Zr O O Zr O O O O O", "tags": "1110001011101001010110000001010001111000110010010101001010110110100101012222112221122111111211222121212111221111211122122111122222122121222111221111111111111111111111111", "positions_angstrom": [[9.832, 6.135, 10.64], [9.081, 5.084, 9.655], [4.17, 2.48, 10.908], [1.648, 9.165, 5.449], [3.771, 7.743, 5.071], [7.476, 1.032, 5.712], [10.393, 3.49, 15.541], [8.667, 5.42, 8.125], [6.12, 5.448, 11.688], [9.394, 2.442, 11.687], [4.997, 5.822, 12.802], [5.131, 8.196, 5.858], [7.12, 9.284, 9.734], [7.151, 5.95, 8.005], [3.136, 3.356, 7.014], [5.196, 9.204, 12.505], [9.757, 3.975, 6.103], [9.794, 5.497, 12.167], [4.71, 3.02, 6.986], [5.87, 4.338, 10.491], [2.051, 4.446, 9.084], [0.182, 9.459, 6.065], [2.316, 7.725, 5.767], [6.136, 0.165, 7.734], [9.752, 8.157, 5.728], [8.655, 4.036, 7.291], [6.038, 0.501, 6.174], [2.732, 5.108, 11.538], [9.465, 2.635, 5.297], [2.285, 5.702, 10.129], [4.958, 1.707, 6.048], [1.26, 6.576, 5.348], [10.224, 6.617, 5.912], [3.025, 2.193, 11.972], [1.63, 6.012, 13.994], [5.49, 2.81, 10.065], [7.887, 8.949, 12.213], [5.891, 5.716, 7.016], [1.317, 1.88, 8.316], [0.708, 3.971, 6.82], [6.154, 10.545, 9.359], [3.527, 9.108, 15.67], [0.189, 0.71, 8.474], [9.818, 6.382, 7.484], [6.63, 6.9, 11.1], [0.458, 9.828, 7.641], [9.933, 0.17, 5.349], [6.497, 1.483, 10.127], [9.016, 1.282, 6.065], [1.544, 2.318, 11.311], [6.062, 6.858, 5.842], [10.448, 0.552, 10.06], [9.345, 1.273, 7.686], [4.539, 5.926, 7.908], [3.3, 6.947, 9.689], [2.402, 7.455, 7.377], [9.048, 7.533, 10.373], [9.585, 5.311, 5.174], [10.652, 1.49, 11.386], [7.674, 9.785, 14.807], [4.741, 8.423, 7.429], [2.795, 8.866, 11.422], [7.647, 8.187, 10.823], [5.104, 2.772, 8.53], [4.14, 9.805, 11.487], [5.697, 9.625, 5.352], [1.774, 3.389, 7.885], [0.843, 6.423, 10.237], [5.662, 4.224, 6.416], [7.246, 4.644, 12.518], [3.788, 7.325, 8.184], [4.677, 10.147, 10.002], [4.94, 4.82, 23.345], [8.44, 10.072, 23.363], [6.69, 2.155, 22.248], [8.44, 1.04, 21.97], [3.137, 10.141, 19.692], [3.627, 7.503, 15.765], [6.692, 8.778, 23.732], [4.941, 3.567, 21.76], [8.444, 8.822, 21.777], [9.556, 6.645, 17.375], [1.222, 7.836, 17.936], [6.688, 5.967, 23.777], [6.687, 0.721, 23.784], [2.974, 9.97, 16.916], [6.652, 2.323, 20.21], [4.851, 8.768, 19.637], [5.025, 6.291, 16.621], [2.94, 3.803, 17.046], [6.594, 7.786, 20.141], [4.94, 1.039, 21.963], [3.259, 5.022, 13.49], [0.49, 6.047, 18.707], [4.94, 10.074, 23.36], [1.44, 1.041, 21.963], [1.44, 4.821, 23.35], [7.932, 6.573, 19.323], [4.942, 8.819, 21.776], [8.285, 3.381, 19.648], [8.439, 4.82, 23.348], [7.534, 2.574, 14.484], [3.19, 0.724, 23.781], [4.474, 2.306, 16.802], [7.22, 1.023, 16.604], [6.947, 3.4, 18.041], [3.192, 7.41, 22.257], [10.187, 3.528, 23.723], [9.873, 2.141, 19.752], [5.035, 9.7, 15.343], [5.302, 3.767, 19.63], [1.581, 8.858, 19.732], [10.193, 8.78, 23.733], [6.438, 9.483, 16.817], [9.4, 5.025, 19.356], [5.152, 8.029, 17.819], [8.441, 6.295, 21.965], [10.189, 2.158, 22.252], [4.515, 4.886, 18.074], [10.192, 7.411, 22.258], [3.192, 5.968, 23.778], [3.822, 2.431, 19.577], [10.757, 10.031, 18.722], [10.379, 7.442, 20.105], [1.947, 1.96, 17.714], [3.191, 3.528, 23.715], [1.436, 3.568, 21.766], [10.191, 0.723, 23.784], [3.19, 2.157, 22.246], [8.44, 3.568, 21.763], [6.9, 5.039, 20.091], [10.19, 5.968, 23.778], [1.442, 6.293, 21.964], [6.534, 4.87, 15.664], [1.441, 8.818, 21.776], [10.633, 1.428, 18.048], [1.44, 10.075, 23.359], [6.691, 7.41, 22.256], [6.689, 3.526, 23.717], [3.715, 0.906, 18.198], [8.263, 6.979, 14.074], [9.54, 4.818, 14.959], [4.942, 6.293, 21.959], [3.19, 8.78, 23.73], [1.649, 9.518, 12.765], [10.387, 6.787, 13.803], [0.391, 0.424, 12.609], [9.643, 2.822, 16.845], [10.396, 8.181, 15.385], [8.626, 0.98, 15.172], [6.442, 7.563, 15.642], [6.975, 6.25, 17.706], [6.321, 2.918, 16.255], [10.101, 2.415, 14.351], [1.41, 3.83, 15.745], [8.285, 8.823, 17.547], [2.471, 9.4, 14.411], [10.142, 8.757, 17.114], [8.014, 6.185, 15.919], [1.84, 4.756, 18.368], [8.797, 3.714, 13.082], [0.403, 8.206, 12.548], [3.186, 7.598, 20.068], [6.681, 8.47, 13.703], [3.188, 3.027, 13.326], [5.502, 10.399, 18.45], [3.265, 0.558, 12.24], [10.066, 10.662, 16.431], [3.87, 4.86, 15.542]]}, "run_times": ["melt and quench of 2 cells with the learned potential PET-MAD, 64 runs (169 atoms): 3,575 to 5,745 s each on 4 vCPUs (AMD EPYC).", "r²SCAN relaxation, 128 runs (169 atoms): 101 to 1,097 s each on 16 vCPUs (AMD EPYC, Intel Xeon).", "HSE06 single point, 4 runs (169 atoms): 649 to 826 s each on 16 vCPUs (AMD EPYC, Intel Xeon)."]}